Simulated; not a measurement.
{"formula": "MnFe2Br8", "space_group": "C2/m", "property": "relaxed structure and formation energy", "method": {"name": "r²SCAN+U+rVV10 (U = 1.7 eV on Mn and 2.5 eV on Fe)", "program": "dft", "known_error": "On oxides and halides with a U in our tests, it missed measured formation enthalpies by 0.03 eV per atom and volumes by 2% on average. Its competing phases and elements may have used any of our builds. Put on one zero, their energies agreed within 0.13 meV per atom in nine of ten, but about one magnetic run in fifty ended in another state."}, "notes": ["A learned potential took the relaxation's first steps, and DFT finished it. No distortion of lower symmetry was looked for, except any that an order of spins or orbitals brings, so the crystal may be unstable against one.", "The hull is built from a list of measured and predicted phases of these elements, in the same method. Most of those were relaxed by a learned potential and then loosely by DFT, which in a few left the potential's cell as it was.", "The energies of the metals with a U, and of O₂, F₂ and Cl₂, each have a shift that is fitted to measured formation enthalpies.", "A label such as Br1 counts that element's sites, in the structure's order.", "The formation energy is relative to Mn's fitted energy, Fe's fitted energy and solid Br₂.", "Our list of phases has no other structure of this formula, so none was compared.", "Its gap is called direct or indirect in the zone of the magnetic cell, which is twice as large as the crystal's primitive cell and folds its bands.", "In our tests on five chlorides and bromides, the gap in r²SCAN with a U was up to 1.5 eV too narrow.", "r²SCAN+U+rVV10 can choose the wrong magnetic order, or give one to a crystal that really has none."], "caution": "Some of these results are doubtful; see the notes after them.", "values": {"formation_energy_eV_per_atom": -0.779, "energy_above_hull_meV_per_atom": 43, "band_gap_eV": 1.88, "gap_is_direct": false, "least_direct_gap_eV": 1.89, "density_g_per_cm3": 4.03, "volume_Å3_per_atom": 30.2, "magnetic_order": "antiferromagnetic", "kind_of_order_is_decided_in_this_method": true, "net_moment_μB_per_formula_unit": 0.0, "dimensions_of_bonding": 1, "is_polar": false, "nearest_neighbours_Å": {"Fe–Br": 2.29, "Mn–Br": 2.68}, "neighbours": {"Mn": "6 Br (4 at 2.68 and 2 at 2.71 Å) [MnBr₆ octahedron]", "Fe": "4 Br (1 at 2.29, 1 at 2.37 and 2 at 2.39 Å) [FeBr₄ tetrahedron, angles 102 to 112°]", "Br1": "1 Fe at 2.37 Å and 1 Mn at 2.71 Å (Fe–Br–Mn 124°)", "Br2": "1 Fe at 2.29 Å", "Br3": "1 Fe at 2.39 Å and 1 Mn at 2.68 Å (Fe–Br–Mn 84°)"}, "shortest_distances_of_other_pairs_Å": {"Mn–Fe": 3.41}, "lowest_mixture_of_other_formulas": [{"formula": "FeBr3", "space_group": "R-3", "share_of_atoms": 0.727, "formation_energy_eV_per_atom": -0.658, "structure_is_from": "the Materials Project"}, {"formula": "MnBr2", "space_group": "P-3m1", "share_of_atoms": 0.273, "formation_energy_eV_per_atom": -1.259, "structure_is_from": "the Materials Project"}], "energy_above_that_mixture_meV_per_atom": 43}, "structure": {"cell": {"a": 13.366, "b": 7.873, "c": 6.321, "beta": 92.73}, "sites": [["Mn", "2a", 0, 0, 0], ["Fe", "4i", 0.1743, 0, 0.6242], ["Br", "4i", 0.1705, 0, 0.2491], ["Br", "4i", 0.3396, 0, 0.7401], ["Br", "8j", 0.0843, 0.2352, 0.7594]], "relaxed_in": "r²SCAN+U+rVV10 (U = 1.7 eV on Mn and 2.5 eV on Fe)", "before_relaxation": {"source": "a calculated one from the Alexandria database", "space_group": "C2/m", "cell": {"a": 12.409, "b": 10.249, "c": 6.451, "beta": 94.22}, "sites": [["Mn", "2a", 0, 0, 0], ["Fe", "4i", 0.1935, 0, 0.6415], ["Br", "4i", 0.1867, 0, 0.2726], ["Br", "4i", 0.3724, 0, 0.7613], ["Br", "8j", 0.0966, 0.1807, 0.7751]]}}, "notes_on_the_results": {"notes": ["The crystal's relaxation moved far from the starting structure.", "Through its 6 Br, Mn shares edges with 2 Fe, and corners with 2 Fe. Through its 4 Br, Fe shares an edge with 1 Mn, and a corner with 1 Mn.", "The strongest bonds, judged by their lengths, form chains, and the shortest contact between those is Br–Br at 3.88 Å.", "Occupations of the d shells' natural orbitals, out of 1 for each spin, with U = 2.5 eV on Fe and 1.7 eV on Mn: Mn, majority 1.00 × 3, 0.99 × 2 and minority 0.11, 0.10, 0.03 × 2, 0.02; Fe, majority 1.00 × 5 and minority 0.29, 0.28, 0.25, 0.14, 0.11."]}, "run_times": {"relaxation_and_ground_state": ["The learned potential PET-OMat, first guess at the structure, which DFT may not use (11 atoms): 7 s on 4 vCPUs (Intel Xeon).", "r²SCAN+U+rVV10 single point, 7 runs (11 atoms, spin-polarised): from 14 s (24 k-points) to 29 s (30 k-points, light settings) on 4 vCPUs (Intel Xeon), summing to 2.5 min.", "r²SCAN+U+rVV10 single point, 16 runs (spin-polarised, light settings): from 6 s (22 atoms, 18 k-points) to 17 s (22 atoms, 15 k-points) on 16 vCPUs, summing to 3.1 min.", "r²SCAN+U+rVV10 relaxation, 5 runs (spin-polarised): from 10 s (11 atoms, 30 k-points, 2 steps) to 57 s (22 atoms, 72 k-points, 2 steps) on 16 vCPUs (Intel Xeon), summing to 2.3 min.", "r²SCAN+U+rVV10 single point with band energies, 2 runs (22 atoms, 72 k-points, spin-polarised): 14 s (bands at 22 k-points) and 51 s (bands at 43 k-points) on 16 vCPUs.", "Together these used 1.9 vCPU-hours."]}}